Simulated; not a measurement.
{"material": "AuGa on Ge(111)", "family": "metallic compounds on silicon and germanium", "design": {"semiconductor": "Ge", "face": "(111)", "contact": "AuGa"}, "name": "AuGa on Ge(111)", "semiconductor": "Ge", "semiconductor_face": "(111)", "contact": "AuGa", "contact_structure": "relaxed from COD 9008926", "contact_space_group": "Pnma", "spin": "none, so any magnetic order is left out", "terminating_element": null, "segregated_element": null, "method": "Periodic cells of alternating semiconductor and contact, each with two interfaces and its own orientation of the contact, which takes the strain. The learned potential PET-MAD chose each cell's endings and arrangement. Our DFT code then relaxed all but the semiconductor's middle in r²SCAN (PAW, 480 eV). A barrier joins r²SCAN's Fermi level to the bulk's HSE06 band edges through the electrostatic potential in that middle, with spin–orbit coupling in the valence edge. It and the interface energy are means of the cell's two interfaces. The interface energy is against the bulk semiconductor and the strained contact, whose strain energy is the learned potential's, at the chemical potentials given, which are in the middle of any range that is left free, and against the pure element for any added atoms. That with no reservoir has each cell at the potentials that favour it least, of those that the two crystals allow. A relaxation has settled once its forces are under 0.12 eV/Å and the next step promises under 0.03 eV, or once they are under 0.35 eV/Å and two steps have gained under 0.03 eV.", "check_against_measurements": {"summary": "This method failed its comparison with measurements on such contacts. Against published barriers of 12 compound contacts on Si and Ge, half of them sputtered nitrides and most with one reading, it was 0.30 eV off (root mean square). The difference between two contacts was 0.36 eV off, which is worse than the 0.26 eV of predicting none, and had the right sign in only 7 of 18 pairs that differ by 0.2 eV or more. Three of the nitrides, including the worst miss, had an amorphous layer at the interface, which the calculation lacks, but it fails without them too. SiGe and interface energies are unchecked. So these values are this method's, and aren't known to be a real contact's.", "properties": {}}, "known_limit": "In the comparison with measurements, six of the seven contacts on Ge whose electron barriers were calculated under 0.35 eV measure 0.49 to 0.60 eV. So a low calculated electron barrier on Ge, or a high one for holes, is probably not a real contact's.", "notes": ["every interface is clean and at 0 K; the search lets the outer 3 to 4 Å of each crystal mix, which for a reactive metal can take up most or all of the contact, as that may be only 11 Å thick", "the search is short and can miss the lowest arrangement, and the barriers have no image lowering or band bending", "the k-mesh is shifted to leave out the zone's centre, so states at a band's very edge aren't sampled; a negative barrier means that the Fermi level lies in the band, and its size is rough", "VASP supplied the band edges' small steps from the k-mesh to the true extrema, and the spin–orbit shift"], "caution": "Some of these results are doubtful; see the notes after them.", "electron_barrier_eV": 0.75, "hole_barrier_eV": -0.1, "hse06_band_gap_eV": 0.65, "interface_energy_J_per_m2": 0.57, "interface_energy_with_no_reservoir_J_per_m2": 0.59, "values_are": "means over the cells", "cells_without_a_result": 0, "barrier_standard_error_eV": 0.1, "barrier_standard_error_is": "from the 0.14 eV by which such a contact's cells usually scatter", "chemical_potentials_against_the_elements_eV": {"Ge": 0.0, "Au": -0.22, "Ga": -0.22}, "cells": [{"contact_face": "(100)", "contact_strains_percent": [-3.6, -5.2], "area_angstrom2": 41.8, "formula": "Au20Ga20Ge48", "electron_barrier_eV": 0.76, "hole_barrier_eV": -0.11, "interface_energy_J_per_m2": 0.51, "k_mesh": [4, 4, 1], "largest_force_eV_per_angstrom": 0.055, "relaxation_settled": true, "thickest_mixed_layer_angstrom": 0.0, "contact_atoms": 40, "contact_atoms_over_3.6_angstrom_from_the_semiconductors": 32, "structure_from_the_learned_potential": {"lattice_angstrom": [[0.0, 6.951, 0.0], [-6.02, -3.476, 0.0], [1.02, 1.57, 44.106]], "species": ["Ga", "Ga", "Au", "Au", "Au", "Au", "Ga", "Ga", "Ge", "Ge", "Ge", "Ge", "Ge", "Ge", "Ge", "Ge", "Ge", "Ge", "Ge", "Ge", "Ge", "Ge", "Ge", "Ge", "Ge", "Ge", "Ge", "Ge", "Ge", "Ge", "Ge", "Ge", "Ge", "Ge", "Ge", "Ge", "Ge", "Ge", "Ge", "Ge", "Ge", "Ge", "Ge", "Ge", "Ge", "Ge", "Ge", "Ge", "Ge", "Ge", "Ge", "Ge", "Ge", "Ge", "Ge", "Ge", "Ga", "Ga", "Au", "Au", "Au", "Au", "Ga", "Ga", "Ga", "Ga", "Au", "Au", "Au", "Au", "Ga", "Ga", "Ga", "Ga", "Au", "Au", "Au", "Au", "Ga", "Ga", "Ga", "Ga", "Au", "Au", "Au", "Au", "Ga", "Ga"], "cartesian_positions_angstrom": [[-4.993, 3.597, -16.864], [-4.941, 0.759, -16.119], [-1.423, 3.665, -15.665], [-3.748, -1.46, -15.585], [-2.432, 1.055, -15.032], [-4.69, 2.851, -14.472], [-0.035, 1.841, -14.33], [-1.319, 5.818, -14.275], [-4.06, 2.362, -12.068], [-6.012, -1.205, -11.898], [-1.935, 5.795, -11.88], [-3.999, 0.027, -11.186], [-2.019, 3.451, -11.134], [-5.986, 3.469, -10.967], [-4.007, 0.01, -8.685], [-2.012, 3.468, -8.654], [-6.009, 3.476, -8.542], [-6.018, 1.14, -7.791], [-3.996, 4.653, -7.788], [-2.018, 1.162, -7.785], [-2.007, 1.158, -5.325], [-4.013, -2.317, -5.325], [0.0, 4.634, -5.325], [0.0, 2.317, -4.506], [-2.007, 5.793, -4.506], [-4.013, 2.317, -4.506], [0.0, 2.317, -2.048], [-2.007, -1.158, -2.048], [-4.013, 2.317, -2.048], [-4.013, 0.0, -1.229], [0.0, 6.951, -1.229], [-2.007, 3.476, -1.229], [-4.013, 0.0, 1.229], [0.0, 0.0, 1.229], [-2.007, 3.476, 1.229], [-2.007, 1.158, 2.048], [-4.013, 4.634, 2.048], [0.0, 4.634, 2.048], [-2.007, 1.158, 4.506], [-4.013, -2.317, 4.506], [0.0, 4.634, 4.506], [0.0, 2.317, 5.325], [-2.007, 5.793, 5.325], [-4.013, 2.317, 5.325], [-1.996, 5.79, 7.785], [-0.018, 2.296, 7.788], [-4.013, 2.335, 7.791], [-4.025, -0.001, 8.539], [-1.999, 3.484, 8.65], [-6.024, 3.463, 8.68], [-4.05, 0.004, 10.965], [-1.994, 3.501, 11.132], [-6.036, 3.45, 11.181], [-2.082, 1.155, 11.878], [-4.022, -2.274, 11.897], [-5.974, 1.114, 12.067], [-2.709, 1.133, 14.272], [-3.983, -1.847, 14.331], [-5.345, 0.621, 14.47], [-1.592, 5.898, 15.027], [-0.274, 1.457, 15.577], [-2.586, 3.286, 15.665], [-5.094, 2.719, 16.109], [-5.052, -0.125, 16.863], [-1.906, 5.126, 17.485], [-1.924, 1.598, 17.592], [-5.643, 1.719, 18.666], [-5.646, -1.833, 18.789], [-3.33, -0.141, 18.781], [-3.393, 3.404, 18.698], [-1.046, -0.079, 19.996], [-1.121, 3.418, 19.963], [-4.06, -1.869, 20.848], [-4.026, 1.687, 20.781], [-0.333, 5.112, 21.93], [-0.345, 1.649, 22.043], [-2.643, -0.098, 22.056], [-2.652, 3.39, 22.171], [-4.981, 3.344, 23.318], [-4.946, -0.054, 23.251], [-1.85, 5.094, 24.134], [-1.949, 1.638, 24.103], [-5.598, 1.641, 25.42], [-5.682, -1.772, 25.315], [-3.358, -0.094, 25.307], [-3.356, 3.335, 25.428], [-1.068, -0.034, 26.512], [-1.079, 3.395, 26.615]]}, "structure_relaxed_in_r2scan": {"lattice_angstrom": [[0.0, 6.951, 0.0], [-6.02, -3.476, 0.0], [1.048, 1.567, 44.06]], "species": ["Ga", "Ga", "Au", "Au", "Au", "Au", "Ga", "Ga", "Ge", "Ge", "Ge", "Ge", "Ge", "Ge", "Ge", "Ge", "Ge", "Ge", "Ge", "Ge", "Ge", "Ge", "Ge", "Ge", "Ge", "Ge", "Ge", "Ge", "Ge", "Ge", "Ge", "Ge", "Ge", "Ge", "Ge", "Ge", "Ge", "Ge", "Ge", "Ge", "Ge", "Ge", "Ge", "Ge", "Ge", "Ge", "Ge", "Ge", "Ge", "Ge", "Ge", "Ge", "Ge", "Ge", "Ge", "Ge", "Ga", "Ga", "Au", "Au", "Au", "Au", "Ga", "Ga", "Ga", "Ga", "Au", "Au", "Au", "Au", "Ga", "Ga", "Ga", "Ga", "Au", "Au", "Au", "Au", "Ga", "Ga", "Ga", "Ga", "Au", "Au", "Au", "Au", "Ga", "Ga"], "cartesian_positions_angstrom": [[-5.05, 3.657, -16.813], [-4.947, 0.738, -16.084], [-1.396, 3.689, -15.596], [-3.734, -1.467, -15.486], [-2.48, 1.11, -14.958], [-4.73, 2.843, -14.437], [-0.035, 1.814, -14.297], [-1.317, 5.884, -14.251], [-4.064, 2.347, -12.029], [-6.011, -1.187, -11.865], [-1.952, 5.781, -11.841], [-3.992, 0.023, -11.163], [-2.024, 3.439, -11.126], [-5.986, 3.467, -10.977], [-4.008, 0.004, -8.66], [-2.017, 3.463, -8.636], [-6.018, 3.474, -8.539], [-6.016, 1.135, -7.798], [-3.996, 4.643, -7.793], [-2.014, 1.156, -7.787], [-2.007, 1.158, -5.325], [-4.013, -2.317, -5.325], [0.0, 4.634, -5.325], [0.0, 2.317, -4.506], [-2.007, 5.793, -4.506], [-4.013, 2.317, -4.506], [0.0, 2.317, -2.048], [-2.007, -1.158, -2.048], [-4.013, 2.317, -2.048], [-4.013, 0.0, -1.229], [0.0, 6.951, -1.229], [-2.007, 3.476, -1.229], [-4.013, 0.0, 1.229], [0.0, 0.0, 1.229], [-2.007, 3.476, 1.229], [-2.007, 1.158, 2.048], [-4.013, 4.634, 2.048], [0.0, 4.634, 2.048], [-2.007, 1.158, 4.506], [-4.013, -2.317, 4.506], [0.0, 4.634, 4.506], [0.0, 2.317, 5.325], [-2.007, 5.793, 5.325], [-4.013, 2.317, 5.325], [-2.0, 5.794, 7.788], [-0.018, 2.308, 7.794], [-4.019, 2.34, 7.799], [-4.016, 0.0, 8.541], [-1.999, 3.486, 8.638], [-6.028, 3.472, 8.662], [-4.052, 0.007, 10.979], [-1.996, 3.51, 11.13], [-6.045, 3.451, 11.166], [-2.066, 1.168, 11.846], [-4.028, -2.29, 11.872], [-5.974, 1.125, 12.032], [-2.71, 1.065, 14.256], [-3.988, -1.818, 14.306], [-5.314, 0.628, 14.443], [-1.546, 5.84, 14.968], [-0.292, 1.466, 15.493], [-2.625, 3.258, 15.608], [-5.098, 2.736, 16.083], [-5.003, -0.186, 16.826], [-1.933, 5.138, 17.437], [-1.91, 1.656, 17.594], [-5.617, 1.778, 18.523], [-5.644, -1.81, 18.793], [-3.313, -0.102, 18.761], [-3.375, 3.453, 18.722], [-1.032, -0.096, 20.002], [-1.049, 3.487, 19.947], [-4.029, -1.857, 20.839], [-4.06, 1.667, 20.75], [-0.341, 5.15, 21.966], [-0.333, 1.642, 21.995], [-2.649, -0.08, 22.082], [-2.641, 3.358, 22.115], [-4.945, 3.367, 23.326], [-4.971, -0.059, 23.242], [-1.921, 5.031, 24.13], [-1.95, 1.652, 24.076], [-5.617, 1.585, 25.365], [-5.69, -1.808, 25.313], [-3.354, -0.11, 25.286], [-3.38, 3.27, 25.538], [-1.068, -0.09, 26.483], [-1.051, 3.377, 26.637]]}}, {"contact_face": "(001)", "contact_strains_percent": [-2.8, -3.6], "area_angstrom2": 41.8, "formula": "Au16Ga15Ge48", "electron_barrier_eV": 0.75, "hole_barrier_eV": -0.09, "interface_energy_J_per_m2": 0.63, "k_mesh": [4, 4, 1], "largest_force_eV_per_angstrom": 0.09, "relaxation_settled": true, "thickest_mixed_layer_angstrom": 0.0, "contact_atoms": 31, "contact_atoms_over_3.6_angstrom_from_the_semiconductors": 25, "structure_from_the_learned_potential": {"lattice_angstrom": [[0.0, 6.951, 0.0], [-6.02, -3.476, 0.0], [-2.508, 0.699, 40.668]], "species": ["Ga", "Ga", "Au", "Au", "Au", "Au", "Ga", "Ga", "Ge", "Ge", "Ge", "Ge", "Ge", "Ge", "Ge", "Ge", "Ge", "Ge", "Ge", "Ge", "Ge", "Ge", "Ge", "Ge", "Ge", "Ge", "Ge", "Ge", "Ge", "Ge", "Ge", "Ge", "Ge", "Ge", "Ge", "Ge", "Ge", "Ge", "Ge", "Ge", "Ge", "Ge", "Ge", "Ge", "Ge", "Ge", "Ge", "Ge", "Ge", "Ge", "Ge", "Ge", "Ge", "Ge", "Ge", "Ge", "Ga", "Ga", "Au", "Au", "Au", "Au", "Ga", "Ga", "Ga", "Au", "Au", "Au", "Au", "Ga", "Ga", "Ga", "Ga", "Au", "Au", "Au", "Au", "Ga", "Ga"], "cartesian_positions_angstrom": [[-4.09, -1.48, -16.501], [-0.437, 0.164, -16.231], [-2.908, 0.636, -15.604], [-2.214, 3.379, -15.695], [-5.727, 1.158, -15.223], [-5.631, -1.631, -14.488], [-1.987, 5.552, -14.352], [-4.239, 2.942, -14.261], [-6.008, -1.192, -12.053], [-1.98, 5.792, -11.899], [-4.019, 2.365, -11.878], [-4.028, -0.002, -11.148], [-1.964, 3.466, -11.095], [0.002, 0.032, -11.027], [-4.009, 0.003, -8.661], [-1.986, 3.471, -8.628], [-6.025, 3.478, -8.582], [-4.001, 4.639, -7.797], [-6.007, 1.153, -7.784], [-2.015, 1.16, -7.781], [-2.007, 1.158, -5.325], [-4.013, -2.317, -5.325], [0.0, 4.634, -5.325], [0.0, 2.317, -4.506], [-2.007, 5.793, -4.506], [-4.013, 2.317, -4.506], [0.0, 2.317, -2.048], [-2.007, -1.158, -2.048], [-4.013, 2.317, -2.048], [-4.013, 0.0, -1.229], [0.0, 6.951, -1.229], [-2.007, 3.476, -1.229], [-4.013, 0.0, 1.229], [0.0, 0.0, 1.229], [-2.007, 3.476, 1.229], [-2.007, 1.158, 2.048], [-4.013, 4.634, 2.048], [0.0, 4.634, 2.048], [-2.007, 1.158, 4.506], [-4.013, -2.317, 4.506], [0.0, 4.634, 4.506], [0.0, 2.317, 5.325], [-2.007, 5.793, 5.325], [-4.013, 2.317, 5.325], [-0.018, 2.299, 7.787], [-4.029, 2.337, 7.785], [-1.994, 5.786, 7.79], [-4.02, 0.002, 8.533], [-2.014, 3.468, 8.64], [-0.009, 0.001, 8.699], [-4.008, 0.003, 10.954], [-2.013, 3.453, 11.115], [-0.008, 0.004, 11.213], [-3.978, -2.254, 11.92], [-5.993, 1.096, 11.916], [-2.081, 1.132, 12.009], [-5.657, 0.728, 14.355], [-3.7, -1.59, 14.312], [-2.82, 1.007, 14.414], [0.066, 1.927, 15.53], [-2.011, 3.943, 15.643], [-4.679, 2.962, 15.212], [-1.195, 6.374, 15.572], [-0.224, 3.378, 17.623], [-3.168, 1.642, 16.929], [-3.708, -0.55, 18.427], [-0.977, 0.547, 17.925], [-2.614, 3.69, 18.576], [-5.119, 1.915, 18.766], [-4.956, 4.445, 19.515], [-1.547, 5.746, 19.832], [-4.578, 0.356, 20.946], [-1.529, 1.9, 20.177], [-1.037, 4.081, 21.816], [-3.704, 2.847, 21.315], [-5.623, -1.875, 22.021], [-2.248, 0.181, 22.06], [-3.189, 4.891, 22.992], [0.171, 6.12, 22.89]]}, "structure_relaxed_in_r2scan": {"lattice_angstrom": [[0.0, 6.951, 0.0], [-6.02, -3.476, 0.0], [-2.621, 0.714, 40.617]], "species": ["Ga", "Ga", "Au", "Au", "Au", "Au", "Ga", "Ga", "Ge", "Ge", "Ge", "Ge", "Ge", "Ge", "Ge", "Ge", "Ge", "Ge", "Ge", "Ge", "Ge", "Ge", "Ge", "Ge", "Ge", "Ge", "Ge", "Ge", "Ge", "Ge", "Ge", "Ge", "Ge", "Ge", "Ge", "Ge", "Ge", "Ge", "Ge", "Ge", "Ge", "Ge", "Ge", "Ge", "Ge", "Ge", "Ge", "Ge", "Ge", "Ge", "Ge", "Ge", "Ge", "Ge", "Ge", "Ge", "Ga", "Ga", "Au", "Au", "Au", "Au", "Ga", "Ga", "Ga", "Au", "Au", "Au", "Au", "Ga", "Ga", "Ga", "Ga", "Au", "Au", "Au", "Au", "Ga", "Ga"], "cartesian_positions_angstrom": [[-4.069, -1.548, -16.47], [-0.464, 0.124, -16.188], [-2.948, 0.654, -15.548], [-2.236, 3.418, -15.689], [-5.734, 1.179, -15.18], [-5.655, -1.63, -14.482], [-2.026, 5.588, -14.301], [-4.239, 2.976, -14.193], [-6.028, -1.185, -12.03], [-2.012, 5.806, -11.851], [-4.039, 2.37, -11.824], [-4.052, -0.0, -11.125], [-1.97, 3.468, -11.086], [-0.017, 0.039, -11.02], [-4.02, 0.005, -8.64], [-1.99, 3.471, -8.613], [-6.032, 3.481, -8.571], [-3.999, 4.636, -7.8], [-6.01, 1.153, -7.785], [-2.015, 1.157, -7.785], [-2.007, 1.158, -5.325], [-4.013, -2.317, -5.325], [0.0, 4.634, -5.325], [0.0, 2.317, -4.506], [-2.007, 5.793, -4.506], [-4.013, 2.317, -4.506], [0.0, 2.317, -2.048], [-2.007, -1.158, -2.048], [-4.013, 2.317, -2.048], [-4.013, 0.0, -1.229], [0.0, 6.951, -1.229], [-2.007, 3.476, -1.229], [-4.013, 0.0, 1.229], [0.0, 0.0, 1.229], [-2.007, 3.476, 1.229], [-2.007, 1.158, 2.048], [-4.013, 4.634, 2.048], [0.0, 4.634, 2.048], [-2.007, 1.158, 4.506], [-4.013, -2.317, 4.506], [0.0, 4.634, 4.506], [0.0, 2.317, 5.325], [-2.007, 5.793, 5.325], [-4.013, 2.317, 5.325], [-0.008, 2.298, 7.791], [-4.025, 2.336, 7.792], [-1.99, 5.789, 7.797], [-4.008, 0.001, 8.534], [-2.001, 3.462, 8.615], [0.001, -0.003, 8.688], [-3.978, -0.009, 10.961], [-1.984, 3.422, 11.095], [0.024, -0.005, 11.204], [-3.932, -2.283, 11.876], [-5.968, 1.083, 11.878], [-2.037, 1.116, 11.976], [-5.695, 0.772, 14.327], [-3.646, -1.725, 14.282], [-2.808, 0.994, 14.39], [0.123, 1.952, 15.435], [-1.966, 3.909, 15.689], [-4.675, 2.945, 15.278], [-1.183, 6.339, 15.499], [-0.211, 3.248, 17.642], [-3.158, 1.638, 16.921], [-3.661, -0.502, 18.477], [-0.97, 0.586, 17.839], [-2.636, 3.726, 18.565], [-5.146, 1.898, 18.698], [-4.953, 4.441, 19.451], [-1.471, 5.754, 19.77], [-4.632, 0.398, 20.977], [-1.57, 1.92, 20.164], [-1.056, 4.081, 21.809], [-3.734, 2.872, 21.32], [-5.63, -1.864, 21.944], [-2.283, 0.232, 22.04], [-3.198, 4.9, 22.979], [0.115, 6.158, 22.852]]}}], "notes_on_the_results": {"notes": ["at hole barriers under 0.02 eV the Fermi level is inside r²SCAN's own valence band, whose holes may hold the barrier up"]}, "run_times": ["structure search with the learned potential PET-MAD, 2 runs (79 to 88 atoms): 432 to 594 s each on 16 vCPUs (AMD EPYC).", "r²SCAN relaxation in our DFT code, 2 runs (79 to 88 atoms): 48 to 99 s each on 16 vCPUs (AMD EPYC).", "r²SCAN single point in our DFT code (88 atoms): 327 s on 16 vCPUs (AMD EPYC).", "r²SCAN single point in our DFT code (79 atoms): 113 s on 16 vCPUs (AMD EPYC)."]}